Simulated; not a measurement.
{"formula": "Hf2Ni4GaAl", "space_group": "P-3m1", "property": "plasma frequency and Fermi velocity", "method": {"name": "r²SCAN", "program": "The DFT code and BoltzTraP2 26.3.1", "known_error": "In our tests on 28 metals, its plasma frequencies missed the measured ones by 13% in the median and were mostly too high, most of all in the magnets Fe and FeSn, at 1.7 and 2.6 times the measured."}, "notes": ["BoltzTraP2 interpolated the bands from 213 irreducible k-points. The sums over the Fermi surface are at 300 K, without spin–orbit coupling. The plasma frequency is Drude's, unscreened. All electrons are taken to have one mean free path λ, which isn't calculated. Correlations that make electrons heavier are left out."], "structure": {"cell": {"a": 4.043, "c": 8.003}, "sites": [["Hf", "2d", "1/3", "2/3", 0.2497], ["Ni", "2d", "1/3", "2/3", 0.5842], ["Ni", "2d", "1/3", "2/3", 0.9145], ["Ga", "1a", 0, 0, 0], ["Al", "1b", 0, 0, 0.5]], "relaxed_in": "r²SCAN", "starting_structure": "a calculated one from the Open Quantum Materials Database"}, "values": {"plasma_frequency_eV": 4.44, "rms_fermi_velocity_1e5_m_per_s": 4.25, "resistivity_times_mean_free_path_1e-16_ohm_m2": 11.4, "lowest_plasma_frequency_eV": 3.48, "highest_plasma_frequency_eV": 4.85, "resistivity_times_mean_free_path_along_best_axis_1e-16_ohm_m2": 9.7, "resistivity_times_mean_free_path_along_worst_axis_1e-16_ohm_m2": 17.5}, "ground_state": {"method": "r²SCAN", "program": "dft", "energy_above_hull_meV_per_atom": 0, "magnetic_order": "none"}, "notes_on_the_results": {"notes": ["The plasma frequency is 4.85 eV in the ab plane and 3.48 along c, with a root mean square of 4.44. On their own k-mesh, these sums have 0.59 states per eV and atom at the Fermi level.", "The resistivity times λ is 9.70 × 10⁻¹⁶ Ω m² in the ab plane and 17.5 along c, with a harmonic mean of 11.4."]}, "run_times": {"this_property": ["r²SCAN single point with band energies (8 atoms, 450 k-points, bands at 98 k-points): 22 s on 4 vCPUs (AMD EPYC).", "r²SCAN single point with band energies, 2 runs (8 atoms, 450 k-points): 8 s (bands at 213 k-points) and 15 s (bands at 320 k-points) on 16 vCPUs (AMD EPYC).", "BoltzTraP2, band interpolation and Boltzmann transport, 2 runs (8 atoms, 5 bands): 4 s (98 irreducible k-points) and 5 s (213 irreducible k-points) on 4 vCPUs (AMD EPYC).", "Together these used 8.2 vCPU-minutes."]}}